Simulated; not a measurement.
{"formula": "CsMo3S3", "space_group": "P6_3/m", "property": "plasma frequency and Fermi velocity", "method": {"name": "r²SCAN", "program": "The DFT code and BoltzTraP2 26.3.1", "known_error": "In our tests on 28 metals, its plasma frequencies missed the measured ones by 13% in the median and were mostly too high, most of all in the magnets Fe and FeSn, at 1.7 and 2.6 times the measured."}, "caution": "Some of these results are doubtful; see the notes after them.", "structure": {"cell": {"a": 9.414, "c": 4.426}, "sites": [["Cs", "2c", "1/3", "2/3", 0.25], ["Mo", "6h", 0.0249, 0.1728, 0.25], ["S", "6h", 0.3276, 0.2786, 0.25]], "relaxed_in": "r²SCAN", "starting_structure": "a calculated one from the Materials Project"}, "values": {"plasma_frequency_eV": null, "rms_fermi_velocity_1e5_m_per_s": null, "resistivity_times_mean_free_path_1e-16_ohm_m2": null}, "ground_state": {"method": "r²SCAN", "program": "dft", "energy_above_hull_meV_per_atom": 0, "magnetic_order": "none"}, "notes_on_the_results": {"notes": ["The sums over the Fermi surface are at 300 K, without spin–orbit coupling. The plasma frequency is Drude's, unscreened. All electrons are taken to have one mean free path λ, which isn't calculated. Correlations that make electrons heavier are left out. The figures below failed a check, so they are only a guide, and aren't given as values.", "The plasma frequency is 0.00 eV in the ab plane and 3.06 along c, with a root mean square of 1.77. The root-mean-square velocity is 8.39 × 10⁵ m/s. On their own k-mesh, these sums have 0.041 states per eV and atom at the Fermi level.", "The resistivity times λ is over 100000 × 10⁻¹⁶ Ω m² in the ab plane and 52.7 along c, with a harmonic mean of 158. A product of over 999 isn't given as a value, since it is only rough, and the k-mesh's noise can make it far too low.", "With under 0.02 states per eV and atom at the Fermi level the sums are unsure, since the k-meshes may miss or misjudge such small pockets of carriers. The valence and conduction bands overlap by next to nothing, if at all, so the number of carriers depends strongly on the temperature.", "These figures aren't settled: between the two densest k-meshes that were used, the lowest, the middle and the highest plasma frequency differ by 0.00, 0.00 and 1.84 eV, and their root mean square by 60%.", "A plasma frequency under 0.2 eV may be mostly the k-mesh's noise.", "These figures fail our check of the slopes at some points, where the interpolated ones are about 9% too shallow.", "The remaining notes are on the crystal's structure and ground state.", "The ground state's bands, in r²SCAN, touch or overlap only slightly, and that functional can close a real gap."]}, "run_times": {"this_property": ["r²SCAN single point with band energies, 22 runs (14 atoms, 112 k-points): from 9 s (bands at 30 k-points) to 90 s (bands at 1,441 k-points) on 16 vCPUs (AMD EPYC), summing to 16 min.", "BoltzTraP2, band interpolation and Boltzmann transport, 5 runs (14 atoms, 3 bands): from 3 s (30 irreducible k-points) to 12 s (1,428 irreducible k-points) on 4 vCPUs (AMD EPYC), summing to 24 s.", "BoltzTraP2, band interpolation and Boltzmann transport, 2 runs (14 atoms, 3 bands): 61 s (3,900 irreducible k-points) and 9.8 min (11,524 irreducible k-points) on 32 vCPUs (AMD EPYC).", "Together these used 10 vCPU-hours."]}}